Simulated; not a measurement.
{"formula": "Rb2UO2F4", "space_group": "C2/m", "property": "Bader charges", "method": {"name": "r²SCAN, with Bader's analysis of the density", "program": "our DFT code", "known_error": "In our tests on over 100 crystals, our DFT code's and VASP's mean charges of an element differed by 0.01 e in the median, and by about 0.3 e at most, in perchlorates, where our DFT code's match a calculation with all the electrons."}, "notes": ["A Bader charge is not an oxidation state: in a salt it's usually smaller, and in an alloy it also counts how the atoms share the space.", "Our own script averages the atoms' charges, and gives any maximum of the density on a bond between two like atoms of a non-metal or metalloid to those atoms.", "The values leave out spin–orbit coupling.", "The remaining notes are on the crystal's structure and ground state.", "Where empty 5f levels set the gap, that in r²SCAN can be far narrower than a hybrid functional's, and we haven't tested it against measurement.", "With spin–orbit coupling a gap in r²SCAN is usually too narrow, so it needn't be nearer the real one than the gap without."], "values": {"mean_charges_e": {"Rb": 0.92, "U": 3.13, "O": -0.98, "F": -0.75}, "mean_basin_volumes_Å3": {"Rb": 25.3, "U": 14.7, "O": 16.9, "F": 16.0}}, "structure": {"cell": {"a": 10.637, "b": 6.446, "c": 4.757, "beta": 92.04}, "sites": [["Rb", "4i", 0.3376, 0, 0.6952], ["U", "2a", 0, 0, 0], ["O", "4i", 0.1344, 0, 0.2457], ["F", "8j", 0.0919, 0.255, 0.7786]], "relaxed_in": "r²SCAN", "starting_structure": "a calculated one, made by putting other elements into a structure from the Materials Project or the Crystallography Open Database and relaxing it with the learned potential PET-OMat"}, "ground_state": {"method": "r²SCAN", "program": "our DFT code", "energy_above_hull_meV_per_atom": 0, "magnetic_order": "none"}, "run_times": {"this_property": ["Our DFT code, r²SCAN single point with Bader charges (9 atoms, 240 k-points): 14 s on 4 vCPUs (AMD EPYC)."]}}